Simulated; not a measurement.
{"formula": "Cu3VTe2Se2", "space_group": "Cmm2", "property": "infrared spectrum", "method": {"name": "r²SCAN, from the harmonic vibrations at Γ and the Born charges", "program": "dft", "known_error": "In our tests of r²SCAN on 200 measured infrared and Raman lines of 41 crystals, half of the frequencies were within 1.6% and nine in ten within 7%, soft ones worst, but no intensity was compared with a measurement."}, "notes": ["By symmetry, the optical modes are 3A2, seen in Raman spectra alone; and 6A1 + 6B1 + 6B2, seen in both Raman and infrared spectra.", "Only a few kinds of bond are examined in naming a mode's motion, so it may also stretch others.", "The lines are at their harmonic, transverse frequencies. Stability away from Γ wasn't calculated. Intensities are areas, averaged over directions and for a mole of the formula as it's written. A relative one has the largest as 100, and is null where symmetry forbids the line. Brackets give the direction of the field that is absorbed. Only the main shares of the kinetic energy are given.", "The values leave out spin–orbit coupling.", "The remaining notes are on the crystal's structure and ground state.", "r²SCAN puts Cu's and Ag's filled d levels too high, so such a compound's gap is typically 0.6 to 1.1 eV too narrow, and can close."], "caution": "Some of these results are doubtful; see the notes after them.", "values": {"infrared_active_lines": 18, "strongest_line_cm-1": 340, "its_intensity_km_per_mol": 47.6, "total_intensity_km_per_mol": 192, "highest_polar_longitudinal_frequency_cm-1": 342, "lines": [{"frequency_cm-1": 67, "symmetry": "B1 (∥ a)", "relative_intensity": 1, "raman_active": true, "kinetic_energy": "Te 49%, Cu 41%"}, {"frequency_cm-1": 70, "symmetry": "A2", "relative_intensity": null, "raman_active": true, "kinetic_energy": "Cu 45%, Te 39%, Se 16%"}, {"frequency_cm-1": 73, "symmetry": "B2 (∥ b)", "relative_intensity": 1, "raman_active": true, "kinetic_energy": "Cu 53%, Se 32%, Te 15%"}, {"frequency_cm-1": 111, "symmetry": "B1 (∥ a)", "relative_intensity": 33, "raman_active": true, "kinetic_energy": "Te 50%, Cu 34%"}, {"frequency_cm-1": 117, "symmetry": "A1 (∥ c)", "relative_intensity": 40, "raman_active": true, "kinetic_energy": "Te 54%, Cu 26%, Se 16%"}, {"frequency_cm-1": 123, "symmetry": "B2 (∥ b)", "relative_intensity": 63, "raman_active": true, "kinetic_energy": "Se 54%, Cu 27%"}, {"frequency_cm-1": 159, "symmetry": "A2", "relative_intensity": null, "raman_active": true, "kinetic_energy": "Te 60%, Se 20%, Cu 20%"}, {"frequency_cm-1": 159, "symmetry": "B2 (∥ b)", "relative_intensity": 5, "raman_active": true, "kinetic_energy": "Cu 77%", "motion": "stretches Cu–Se"}, {"frequency_cm-1": 160, "symmetry": "A1 (∥ c)", "relative_intensity": 2, "raman_active": true, "kinetic_energy": "Cu 61%, Te 23%"}, {"frequency_cm-1": 160, "symmetry": "B1 (∥ a)", "relative_intensity": 2, "raman_active": true, "kinetic_energy": "Cu 77%"}, {"frequency_cm-1": 163, "symmetry": "A1 (∥ c)", "relative_intensity": 1, "raman_active": true, "kinetic_energy": "Te 41%, Cu 34%, Se 23%"}, {"frequency_cm-1": 178, "symmetry": "B2 (∥ b)", "relative_intensity": 0, "raman_active": true, "kinetic_energy": "Cu 65%, Te 33%"}, {"frequency_cm-1": 183, "symmetry": "B1 (∥ a)", "relative_intensity": 0, "raman_active": true, "kinetic_energy": "Cu 64%, Te 33%"}, {"frequency_cm-1": 193, "symmetry": "A2", "relative_intensity": null, "raman_active": true, "kinetic_energy": "Se 64%, Cu 35%", "motion": "stretches Cu–Se"}, {"frequency_cm-1": 198, "symmetry": "A1 (∥ c)", "relative_intensity": 3, "raman_active": true, "kinetic_energy": "Se 48%, Te 30%, Cu 18%"}, {"frequency_cm-1": 198, "symmetry": "B2 (∥ b)", "relative_intensity": 0, "raman_active": true, "kinetic_energy": "Se 54%, Cu 46%", "motion": "stretches Cu–Se"}, {"frequency_cm-1": 203, "symmetry": "A1 (∥ c)", "relative_intensity": 2, "raman_active": true, "kinetic_energy": "Se 60%, Cu 29%", "motion": "stretches Cu–Se"}, {"frequency_cm-1": 206, "symmetry": "B1 (∥ a)", "relative_intensity": 0, "raman_active": true, "kinetic_energy": "Cu 51%, Se 48%", "motion": "stretches Cu–Se"}, {"frequency_cm-1": 304, "symmetry": "B1 (∥ a)", "relative_intensity": 61, "raman_active": true, "kinetic_energy": "V 80%"}, {"frequency_cm-1": 327, "symmetry": "A1 (∥ c)", "relative_intensity": 89, "raman_active": true, "kinetic_energy": "V 73%, Se 20%", "motion": "stretches V–Se"}, {"frequency_cm-1": 340, "symmetry": "B2 (∥ b)", "relative_intensity": 100, "raman_active": true, "kinetic_energy": "V 71%, Se 26%", "motion": "stretches V–Se"}]}, "structure": {"cell": {"a": 8.005, "b": 8.27, "c": 5.734}, "sites": [["Cu", "2a", 0, 0, 0], ["Cu", "4c", 0.25, 0.25, 0.4843], ["V", "2a", 0, 0, 0.4897], ["Te", "4d", 0.2613, 0, 0.7469], ["Se", "4e", 0, 0.2317, 0.2541]], "relaxed_in": "r²SCAN", "starting_structure": "a calculated one from the Materials Project"}, "ground_state": {"method": "r²SCAN", "program": "dft", "energy_above_hull_meV_per_atom": 2, "magnetic_order": "none"}, "notes_on_the_results": {"notes": ["The second strongest line, at 327 cm⁻¹, is 89% as strong as the strongest, so a small error could make them change places.", "The Born charges, as means over directions and each element's atoms, are 0.21 for Cu, 0.88 for V, −0.22 for Te and −0.54 for Se. A line's dipole needn't follow from the mean Born charges, since their principal values run from −1.59 to 0.46 for Te and from −1.96 to 0.19 for Se."]}, "run_times": {"this_property": ["r²SCAN DFPT Γ-point phonons, permittivity and Born charges with their ground state (8 atoms, 128 k-points, further k-points of its own for the field's response): 68 s on 16 vCPUs (AMD EPYC)."]}}